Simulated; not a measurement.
{"formula": "LiCo2O4", "space_group": "P2/m", "property": "electronic permittivity and Born charges", "method": {"name": "HSE06 perturbation theory, with the ions held, on the structure from r²SCAN+U (U = 2.3 eV on Co), in its magnetic order", "program": "dft", "known_error": "In our tests of HSE06 on 15 magnetic insulators, beside four in which it gave no value or didn't finish, the electronic permittivity was typically 6% from the measured one, and no crystal's mean error was much over 10%, except in two compounds of Eu, whose values were 20 and 51% too high."}, "notes": ["The indices and the reflectance, at normal incidence, hold well below the gap and above the vibrations, and the polarisability is by Clausius and Mossotti's relation. A single permittivity is a mean over directions, and the single index and the reflectance follow from the mean electronic permittivity. The principal indices are listed lowest first, and the birefringence is their spread.", "Tensors have x along a and y in the plane of a and b, and a Born tensor is that of the atom at its site's listed position, with a row for each direction of the field. An element's sites are numbered in the structure's order.", "The structure's stability wasn't tested in HSE06.", "The remaining notes are on the crystal's structure and ground state.", "A real form can lie above another if it is made at high pressure or temperature. DFT can also misrank two forms, as r²SCAN puts rutile above anatase, and hcp Co above bcc.", "In our tests on oxides, the gap in r²SCAN with a U missed measured ones by 0.5 eV on average, and was about as often too wide as too narrow.", "r²SCAN+U can choose the wrong magnetic order, or give one to a crystal that really has none."], "caution": "Some of these results are doubtful; see the notes after them.", "structure": {"cell": {"a": 4.829, "b": 2.809, "c": 5.091, "beta": 109.9}, "sites": [["Li", "1a", 0, 0, 0], ["Co", "1f", 0, 0.5, 0.5], ["Co", "1g", 0.5, 0, 0.5], ["O", "2m", 0.2321, 0, 0.7015], ["O", "2n", 0.2515, 0.5, 0.2922]], "relaxed_in": "r²SCAN+U (U = 2.3 eV on Co)", "starting_structure": "a calculated one from the Materials Project"}, "values": {"electronic_permittivity": 5.98, "refractive_index": 2.45, "principal_refractive_indices": [1.767, 2.664, 2.78], "birefringence": 1.013, "reflectance_below_the_gap": 0.176, "electronic_polarisability_Å3_per_formula_unit": 9.68, "electronic_permittivity_tensor": [[7.09, 0, -0.1], [0, 7.73, 0], [-0.1, 0, 3.13]], "born_charges_e": [{"site": "Li", "mean": 1.24, "tensor": [[0.87, 0, -0.07], [0, 1.1, 0], [0, 0, 1.76]]}, {"site": "Co1", "mean": 3.44, "tensor": [[3.63, 0, -0.52], [0, 5.44, 0], [-0.24, 0, 1.24]]}, {"site": "Co2", "mean": 2.56, "tensor": [[3.95, 0, 0.41], [0, 2.95, 0], [0.12, 0, 0.79]]}, {"site": "O1", "mean": -1.83, "tensor": [[-1.82, 0, 0.16], [0, -2.86, 0], [0.02, 0, -0.8]]}, {"site": "O2", "mean": -1.8, "tensor": [[-2.41, 0, -0.07], [0, -1.89, 0], [0.04, 0, -1.09]]}]}, "ground_state": {"method": "r²SCAN+U", "program": "dft", "energy_above_hull_meV_per_atom": 49, "magnetic_order": "antiferromagnetic"}, "notes_on_the_results": {"notes": ["Where the gap without exact exchange is narrow or closed, as it is here, HSE06's electronic permittivity can be far off.", "The remaining notes are on the crystal's structure and ground state.", "Another structure of this formula, one from the Materials Project in space group I4_1/amd, lies 42 meV per atom below the crystal."]}, "run_times": {"this_property": ["HSE06 single point (14 atoms, 64 k-points, spin-polarised): 11 min on 16 vCPUs (Intel Xeon).", "HSE06 DFPT permittivity and Born charges with their ground state (14 atoms, 64 k-points, further k-points of its own for the field's response, spin-polarised): 9.3 min on 32 vCPUs (Intel Xeon).", "Together these used 8.0 vCPU-hours."]}}